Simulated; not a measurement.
{"formula": "TbN", "space_group": "Fm-3m", "property": "the elastic constants, and the bulk, shear and Young's moduli", "method": {"name": "small strains, starting from the crystal as relaxed in revPBE+D3", "program": "our DFT code", "run_in": "revPBE+D3", "as_run": ["Our DFT code strained the relaxed crystal, in revPBE+D3."], "in_general": "The cell is strained slightly along each independent direction, its atoms are relaxed, and the elastic constants are read from the stresses, in the ground state's own method and magnetic order. The moduli are Hill's means for a dense polycrystal at 0 K. They say how a perfect crystal gives at first, and nothing of when it yields or breaks. Our DFT code, VASP or ABINIT gives the forces and stresses, and our own scripts fit the constants to them. Outside our DFT code they also relax the atoms, and they correct VASP's stress for its cutoff.", "caveats": ["Our PAW files hold the 4f electrons of Tb in the core, as those of a trivalent ion, so its 4f moments and levels are left out unless a method treats that shell by name."]}, "notes": ["Our DFT code strained the relaxed crystal, in revPBE+D3."], "structure": {"cell": {"a": 4.904}, "sites": [["Tb", "4a", 0, 0, 0], ["N", "4b", 0.5, 0.5, 0.5]], "relaxed_in": "revPBE+D3", "starting_structure": "a measured one from the Crystallography Open Database"}, "values": {"bulk_modulus_in_GPa": 166, "shear_modulus_in_GPa": 128, "Young's_modulus_in_GPa": 306}, "notes_on_the_results": {"notes": ["Elastic constants in GPa (atoms relaxed under strains of about 2%): C₁₁ = 358, C₁₂ = 70.2, C₄₄ = 118.", "A polycrystal, by Hill's mean: bulk modulus 166 GPa, shear modulus 128 GPa, Young's modulus 306 GPa, Poisson's ratio 0.19."]}, "run_times": {"this_calculation": ["Our DFT code, revPBE+D3 relaxation in a fixed cell for the elastic constants, 2 runs (2 atoms, 24×24×24 k-mesh, 1 step): 7 to 14 s each on 16 vCPUs (Intel Xeon)."]}}